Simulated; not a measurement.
{"formula": "Pr2PtO4", "space_group": "Cmce", "property": "orbital make-up of the electronic states", "method": {"name": "r²SCAN, with Löwdin's projections of the states", "program": "our DFT code", "known_error": "In our tests on 61 crystals, our DFT code and VASP agreed within 0.05 eV on a centre and 1 point on a share nine times in ten, but another choice of orbitals often changes a share by 10 to 60% of itself, and typically moves a centre by 0.1 eV, or by 0.3 for an early metal's d and 0.7 for a metal's p."}, "notes": ["Our DFT code projects the states on free atoms' orbitals, made orthogonal by Löwdin's method, and our own script averages over energy, so counts and shares are approximate.", "A shell's centre is the mean energy of the middle 80% of its filled states, over all its element's atoms, and its marks are the means around their 10% and 90% points. Its count includes its share of the bonds, so a formally empty shell has one too.", "What a shell has below the lowest energy that is counted, as in the 2s bands of N, O and F, is left out, so its count can be short.", "Energies are from the valence-band top, and states are counted down to −12 eV. A shell may have gaps between its marks, so its centre is a mean and needn't be a level. Weight in a distant band can pull a mark far out, and the centre too.", "The shares of the highest filled and the lowest empty state are means over any states that are degenerate with them. Those within 0.3 eV can differ, since a flatter band nearby can outweigh that state.", "The rest of the states lies in shells that aren't named, such as most elements' outer s, or in no orbital, as between the atoms. Most metals' empty p shells aren't projected on, so their neighbours' counts and shares take in part of that weight.", "The d shell of Pr is wide enough to take in part of the neighbours' states, so its weight in the filled states can be too high.", "These states are calculated without spin–orbit coupling, which would split Pt 5d.", "The remaining notes are on the crystal's structure and ground state.", "Pr is calculated as trivalent, with its 4f electrons held in the core, so their moment and levels are left out. Its PAW file is pslibrary's, regenerated with an added f projector that was set by agreement with VASP.", "Pr's filled 4f level can really lie above the anions' bands, and narrow the gap greatly.", "With spin–orbit coupling a gap in r²SCAN is usually too narrow, so it needn't be nearer the real one than the gap without.", "The ground state's values with spin–orbit coupling are our DFT code's without it, plus the changes that VASP finds in r²SCAN, since our DFT code can't add it with our PAW files that hold 4f electrons in the core."], "caution": "The crystal's structure or ground state is in some doubt; see the notes after the results.", "structure": {"cell": {"a": 12.948, "b": 5.692, "c": 5.688}, "sites": [["Pr", "8d", 0.3445, 0, 0], ["Pt", "4a", 0, 0, 0], ["O", "8e", 0.25, 0.2413, 0.25], ["O", "8f", 0, 0.1901, 0.69]], "relaxed_in": "r²SCAN", "starting_structure": "a calculated one from the Alexandria database"}, "values": {"filled_shells": {"Pr 5d": {"electrons_per_atom": 1.3, "centre_eV": -2.98, "lower_mark_eV": -4.8, "upper_mark_eV": -1.6}, "Pt 5d": {"electrons_per_atom": 8.3, "centre_eV": -2.52, "lower_mark_eV": -5.7, "upper_mark_eV": -0.5}, "O 2p": {"electrons_per_atom": 4.9, "centre_eV": -2.86, "lower_mark_eV": -5.5, "upper_mark_eV": -1.0}}, "shares_within_0.3_eV_of_the_valence_band_top_percent": {"Pt 5d": 53, "O 2p": 43, "Pr 5d": 2, "the rest": 1}, "shares_within_0.3_eV_of_the_conduction_band_bottom_percent": {"Pt 5d": 62, "O 2p": 25, "Pr 5d": 3, "the rest": 10}, "shares_of_the_highest_filled_state_percent": {"Pt 5d": 52, "O 2p": 45, "Pr 5d": 2, "the rest": 1}, "shares_of_the_lowest_empty_state_percent": {"Pt 5d": 63, "O 2p": 25, "Pr 5d": 4, "the rest": 8}}, "ground_state": {"method": "r²SCAN", "program": "our DFT code", "energy_above_hull_meV_per_atom": 11, "magnetic_order_without_4f_moments": "none"}, "notes_on_the_results": {"notes": ["The remaining notes are on the crystal's structure and ground state.", "The ground state's band edges weren't searched for again with spin–orbit coupling, so its gap with that may be too wide.", "In our tests on compounds of Rh, Ir, Pd, Pt or Au with oxygen or a halogen, so narrow a gap in r²SCAN was typically 45 to 65% narrower than HSE06's, which may itself be too wide."]}, "run_times": {"this_property": ["Our DFT code, r²SCAN single point with density of states (14 atoms, 180 k-points, 1,210-point k-mesh for the density of states): 31 s on 16 vCPUs (Intel Xeon)."]}}